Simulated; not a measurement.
{"formula": "CsTlThCl6", "space_group": "P-31c", "property": "electric field gradients and quadrupole couplings", "method": {"name": "r²SCAN+rVV10", "program": "dft", "known_error": "In our tests on 74 crystals, 83 quadrupole couplings of various elements lay typically 10% from the measured ones, and within 25% four times in five, though small ones can be far off."}, "notes": ["The gradients are for atoms at rest. Vzz is the tensor's principal value of largest size. A coupling is the size of eQVzz/h, for the isotope's tabulated quadrupole moment Q (Stone, IAEA, INDC(NDS)-0833, 2021).", "Spin–orbit coupling is left out, which can move the gradients at and beside Tl and Th. In our tests it moved some heavy elements' by next to nothing, and Bi's in Bi₂Se₃ by over half.", "We haven't compared a gradient at Tl and Th with measurement, so the known error doesn't cover it.", "The remaining notes are on the crystal's structure and ground state.", "Without spin–orbit coupling, the gap in r²SCAN+rVV10 of a halide of Tl or Pb is typically about 10% too narrow.", "With spin–orbit coupling a gap in r²SCAN+rVV10 is usually too narrow, so it needn't be nearer the real one than the gap without."], "values": {"sites": {"Cs": {"Vzz_1e21_V_per_m2": 3.64, "asymmetry": 0.0, "isotope": "133Cs", "quadrupole_coupling_size_MHz": 0.302, "highest_NQR_line_MHz": 0.065}, "Tl": {"Vzz_1e21_V_per_m2": 10.0, "asymmetry": 0.0}, "Th": {"Vzz_1e21_V_per_m2": 8.63, "asymmetry": 0.0, "isotope": "229Th", "quadrupole_coupling_size_MHz": 649, "highest_NQR_line_MHz": 195}, "Cl": {"Vzz_1e21_V_per_m2": 3.37, "asymmetry": 0.63, "Vzz_axis": "at 18° to its shortest bond (to Th)", "isotope": "35Cl", "quadrupole_coupling_size_MHz": 6.66, "highest_NQR_line_MHz": 3.55}}}, "structure": {"cell": {"a": 8.313, "c": 10.666}, "sites": [["Cs", "2c", "1/3", "2/3", 0.25], ["Tl", "2b", 0, 0, 0], ["Th", "2d", "2/3", "1/3", 0.25], ["Cl", "12i", 0.0738, 0.39, 0.6095]], "relaxed_in": "r²SCAN+rVV10", "starting_structure": "a calculated one from the Alexandria database"}, "ground_state": {"method": "r²SCAN+rVV10", "program": "dft", "energy_above_hull_meV_per_atom": 89, "magnetic_order": "none"}, "notes_on_the_results": {"notes": ["By Löwdin's projections, Cl's p orbital along the axis of Vzz holds 1.74 electrons, and the two across it 1.84 each on average. These counts move charge from anions to cations, so they compare only between sites with like neighbours, and to about 0.03 electron. In our tests an imbalance of under 0.2 electron followed the gradient poorly."]}, "run_times": {"this_property": ["r²SCAN+rVV10 single point with electric field gradients (18 atoms, 81 k-points): 15 s on 16 vCPUs (Intel Xeon).", "r²SCAN+rVV10 single point (18 atoms, 81 k-points): 21 s on 16 vCPUs (Intel Xeon).", "Together these used 9.6 vCPU-minutes."]}}